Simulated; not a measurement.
{"formula": "BaHgZnF6", "space_group": "P312", "property": "refractive index and optical absorption", "method": {"name": "r²SCAN by independent particles, moved to HSE06's gap, without excitons, local fields, phonons or spin–orbit coupling", "program": "dft", "known_error": "In our tests on 54 crystals with direct gaps over 1.2 eV, it missed the refractive index measured below the gap by 3% on average, while Abbe numbers were about a quarter too high, and absorption near the edge was often only half the measured."}, "notes": ["If p, d or f levels of Hg form a band edge, spin–orbit coupling mixes them, which can brighten a weak or forbidden transition, though not one that parity forbids, and can shrink the spread between polarisations.", "The onsets rest on HSE06's gap, which is too narrow in such halides, and leave out excitons, which lower a real edge and so take back part of that error. In our tests on five, that gap lay from 1.5 eV under the measured edge of absorption to 0.3 above it.", "The remaining notes are on the crystal's structure and ground state.", "The gap of a halide in r²SCAN is typically 25 to 35% too narrow, by our tests."], "caution": "Some of these results are doubtful; see the notes after them.", "values": {"refractive_index_at_long_wavelengths": 1.52, "electronic_permittivity": 2.32, "refractive_index_at_589_nm": 1.54, "refractive_index_at_589_nm_by_polarisation": {"across c": 1.54, "along c": 1.52}, "birefringence_at_long_wavelengths": 0.022, "birefringence_at_589_nm": 0.024, "abbe_number": 58, "onset_of_direct_absorption_at_1_per_μm_eV": 5.55, "onset_above_band_gap_eV": 0.58, "onset_of_direct_absorption_at_10_per_μm_eV": 6.89, "direct_absorption_at_589_nm_per_μm": 0, "efficiency_of_an_ideal_solar_cell_0.5_μm_thick_by_direct_absorption_percent": 0.0}, "structure": {"cell": {"a": 5.729, "c": 5.472}, "sites": [["Ba", "1a", 0, 0, 0], ["Hg", "1d", "1/3", "2/3", 0.5], ["Zn", "1f", "2/3", "1/3", 0.5], ["F", "6l", 0.3807, 0.0347, 0.7114]], "relaxed_in": "r²SCAN", "starting_structure": "a calculated one from the Alexandria database"}, "ground_state": {"method": "r²SCAN", "program": "dft", "energy_above_hull_meV_per_atom": 58, "magnetic_order": "none"}, "notes_on_the_results": {"notes": ["Every transition is moved up by 1.42 eV, which makes the least direct gap 5.10 eV, as in HSE06. The band gap in HSE06 is 4.97 eV, and without phonons nothing is absorbed between the two.", "The transition across r²SCAN's least direct gap, at Γ, is forbidden or nearly so: its Kane energy 2|p|²/m is under 0.01 eV. The first transition at that point whose mean Kane energy is 1 eV or more lies 1.23 eV higher.", "Direct absorption that is under 1 per μm, but can still matter in a thick piece, begins at the least direct gap of 5.10 eV.", "Some polarisation reaches 1 per μm at 5.47 eV, and at 5.90 eV all of them do, a spread of 0.43 eV. By axis, it is first reached at 5.47 eV across c and 5.90 eV along c.", "Up to 12 eV, the mean ε₂, smoothed by 0.1 eV, has peaks of 2.0 at 7.9 eV, 1.0 at 9.4 eV and 1.7 at 11.3 eV.", "Spin–orbit coupling, which is left out, narrows the least direct gap by 0.13 eV, and may move the onsets by as much."]}, "run_times": {"this_property": ["HSE06 single point with band energies (9 atoms, 4×4×4 k-mesh, bands at 1 k-point): 17 s on 16 vCPUs (Intel Xeon).", "r²SCAN single point with independent-particle optics (9 atoms, 5×5×5 k-mesh, 79 bands, k·p interpolation between the k-points): 36 s on 4 vCPUs (Intel Xeon).", "r²SCAN single point with independent-particle optics (9 atoms, 5×5×5 k-mesh, 1 k-point for the optics, 23 empty bands): 23 s on 4 vCPUs (Intel Xeon).", "Together these used 8.5 vCPU-minutes."]}}